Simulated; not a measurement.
{"formula": "Ni(IO3)2·4H2O", "space_group": "P2_1/c", "property": "effective masses", "method": {"name": "r²SCAN+rVV10 without spin–orbit coupling or phonons, as the bare bands' conductivity masses, averaged over each edge's carriers at 300 K", "program": "The DFT code and BoltzTraP2 26.3.1"}, "notes": ["A carrier's mass is the harmonic mean over directions.", "The distance to the next band is the least at one k-point, among the states within 0.1 eV of the edge.", "A density-of-states mass is that of one band with both spins which would hold as many carriers.", "Spin–orbit coupling on its heavy atoms can change the masses markedly.", "The moments are held in their order, which a real crystal may have lost at 300 K. Another order, even of nearly the same energy, can halve or double a heavy mass.", "Values are capped at 50 mₑ. A heavier mass is only rough, and the interpolation's noise can make it far too light.", "Coordinates of k are in the reciprocal axes of the conventional cell.", "The remaining notes are on the crystal's structure and ground state.", "Without a U, the gap in r²SCAN+rVV10 of a compound with moments on an open d shell can be several times too narrow.", "r²SCAN+rVV10 can choose the wrong magnetic order, or give one to a crystal that really has none."], "caution": "Some of these results are doubtful; see the notes after them.", "structure": {"cell": {"a": 8.178, "b": 6.336, "c": 8.384, "beta": 99.84}, "sites": [["Ni", "2a", 0, 0, 0], ["H", "4e", -0.0087, 0.1224, 0.6934], ["H", "4e", 0.1586, 0.0054, 0.7629], ["H", "4e", 0.2585, 0.1182, 0.2267], ["H", "4e", 0.2714, 0.2247, 0.0563], ["I", "4e", 0.3399, 0.6873, 0.033], ["O", "4e", 0.0706, 0.0937, 0.7935], ["O", "4e", 0.1147, 0.7169, 0.9803], ["O", "4e", 0.2349, 0.0977, 0.109], ["O", "4e", 0.3414, 0.0761, 0.4432], ["O", "4e", 0.3502, 0.6149, 0.2435]], "relaxed_in": "r²SCAN+rVV10", "starting_structure": "a measured one from the Crystallography Open Database"}, "values": {"electron_mass_mₑ": 3.5, "electron_masses_by_direction_mₑ": {"at 15° from a": 2.2, "along b": 3.2, "at 15° from the normal to the ab plane": 9.0}, "electron_density_of_states_mass_mₑ": 2.7, "effective_density_of_conduction_states_at_300_K_per_cm3": 1.1e+20, "conduction_bottom_at": "zone-boundary point k = (0.5, 0, 0)", "distance_to_the_next_conduction_band_of_its_spin_eV": 0.0, "distance_to_the_conduction_bottom_of_the_other_spin_eV": 0.21, "hole_mass_mₑ": "over 50", "hole_masses_by_direction_mₑ": {"along b": "over 50", "at 6° from c": "over 50", "at 6° from the normal to the bc plane": "over 50"}, "hole_density_of_states_mass_mₑ": 22, "effective_density_of_valence_states_at_300_K_per_cm3": 2.5e+21, "valence_top_at": "Γ", "distance_to_the_next_valence_band_of_its_spin_eV": 0.0, "distance_to_the_valence_top_of_the_other_spin_eV": 0.14}, "ground_state": {"method": "r²SCAN+rVV10", "program": "dft", "energy_above_hull_meV_per_atom": 0, "magnetic_order": "ferromagnetic", "kind_of_order_is_decided_in_this_method": false}, "notes_on_the_results": {"notes": ["The valence band comes within 0.02 eV of its top at the zone-boundary point k = (0.5, 0, 0) too.", "Holes, whose edge lies at Γ: 120 mₑ along b, 130 at 6° from c and 290 at 6° from the normal to the bc plane, with a harmonic mean of 150. Their band comes within 0.02 eV of that edge at the zone-boundary point k = (0.5, 0, 0), where the gap counts as direct. Their density-of-states mass, that of one band with both spins which would hold as many carriers as all their valleys do, is 21.7 mₑ. At the edge's own wavevector, the next band of its spin lies 0.04 eV lower. Among the states within 0.1 eV of the edge, that vertical distance falls to zero. The other spin's edge lies about 0.14 eV lower.", "HSE06 puts the valence top at zone-boundary point k = (0.5, 0, 0), so the holes' masses may differ from these.", "The remaining notes are on the crystal's structure and ground state.", "Its volume ends 5% smaller than in the measured structure from which it began. The calculation leaves out thermal and zero-point expansion.", "The magnetic order is undecided, since the lowest states are too close to rank with confidence."], "on_the_method": {"known_error": "We have no test on magnets or on crystals of molecules or on bands as narrow as its electrons' and holes', whose masses depend strongly on the functional, and whose real carriers often hop as small polarons."}}, "run_times": {"this_property": ["r²SCAN+rVV10 single point with band energies, 6 runs (42 atoms, 90 k-points, spin-polarised): from 25 s (bands at 39 k-points) to 3.9 min (bands at 320 k-points) on 16 vCPUs, summing to 10 min.", "BoltzTraP2, band interpolation and Boltzmann transport (42 atoms, 16 bands, 542 irreducible k-points): 7 s on 4 vCPUs (AMD EPYC).", "Together these used 2.7 vCPU-hours."]}}